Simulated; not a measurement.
{"formula": "InSbS4", "space_group": "Imma", "property": "phonon spectrum", "method": {"name": "harmonic phonons by finite displacements in r²SCAN", "program": "The DFT code for the forces and phonopy 4.13 for the dynamical matrices, with our own scripts for the force constants, their interpolation and the sums", "known_error": "In our tests of r²SCAN on insulators without moments, the highest optical frequency at Γ, without any longitudinal shift, was typically 1.3% from the measured one (91 crystals) and the entropy at 298 K 1.2% (62), with nine in ten within about 6 and 4%, but one soft polar mode was 30% too low. Those tests had phonopy's usual interpolation, and not this one, which hasn't been tested against measurement. It's least sure for the softest sound waves, which it can make too stiff or too soft, and so for the displacements, above all in layers, chains or molecules."}, "notes": ["The force constants are from frozen waves at 5 distinct wavevectors, on a superlattice that is at least 14 Å across.", "The sums over the modes are given whether or not the crystal survives to each temperature, and leave out anharmonicity and thermal expansion.", "An instability between the calculated wavevectors could be missed, as could a weak one to a uniform strain.", "The Debye temperature is that of a Debye spectrum with the same mean frequency, and can lie far from the usual one, which rests on the sound waves.", "Wavevectors q are in the reciprocal axes of the conventional cell.", "The values leave out spin–orbit coupling."], "caution": "Some of these results are doubtful; see the notes after them.", "structure": {"cell": {"a": 7.284, "b": 7.559, "c": 10.475}, "sites": [["In", "4a", 0, 0, 0], ["Sb", "4c", 0.25, 0.25, 0.25], ["S", "8h", 0, 0.0116, 0.2543], ["S", "8i", 0.249, 0.25, 0.0126]], "relaxed_in": "r²SCAN", "starting_structure": "a calculated one from the Alexandria database"}, "values": {"has_imaginary_modes": false, "highest_frequency_cm-1": 346, "optical_frequencies_at_gamma_cm-1": [61, 62, 62, 100, 104, 128, 129, 129, 170, 172, 178, 189, 204, 206, 207, 214, 226, 232, 234, 236, 238, 252, 265, 279, 291, 298, 300, 300, 303, 312, 315, 325, 329], "frequencies_at_zone_boundary_cm-1": {"q = (0, 1/2, 1/2)": [35, 37, 59, 73, 77, 79, 92, 97, 125, 127, 143, 174, 190, 191, 200, 202, 204, 217, 218, 222, 233, 238, 254, 260, 262, 272, 283, 286, 291, 294, 295, 298, 307, 313, 314, 346], "q = (0, 0, 1)": [38, 52, 75, 81, 83, 85, 88, 91, 115, 121, 153, 167, 181, 187, 190, 203, 210, 218, 224, 226, 243, 250, 258, 265, 277, 278, 281, 283, 289, 293, 297, 304, 305, 313, 319, 320], "q = (1/2, 0, 1/2)": [38, 40, 56, 79, 83, 88, 90, 97, 120, 125, 150, 163, 176, 182, 200, 207, 208, 211, 234, 234, 242, 248, 256, 269, 272, 280, 281, 288, 289, 289, 295, 295, 302, 309, 319, 330], "q = (1/2, 1/2, 0)": [48, 48, 75, 75, 88, 88, 91, 91, 117, 117, 165, 165, 177, 177, 202, 202, 218, 218, 227, 227, 251, 251, 266, 266, 276, 276, 281, 281, 289, 289, 300, 300, 302, 302, 318, 318]}, "dispersion_cm-1": {"(ζ, 0, 0)": {"ζ = 0": [0, 0, 0, 61, 62, 62, 100, 104, 128, 129, 129, 170, 172, 178, 189, 204, 206, 207, 214, 226, 232, 234, 236, 238, 252, 265, 279, 291, 298, 300, 300, 303, 312, 315, 325, 329], "ζ = 1/2*": [38, 59, 65, 65, 67, 94, 95, 97, 120, 124, 152, 167, 174, 191, 195, 197, 211, 215, 226, 234, 245, 248, 267, 267, 271, 273, 278, 282, 287, 292, 293, 300, 309, 309, 319, 320], "ζ = 1": [38, 52, 75, 81, 83, 85, 88, 91, 115, 121, 153, 167, 181, 187, 190, 203, 210, 218, 224, 226, 243, 250, 258, 265, 277, 278, 281, 283, 289, 293, 297, 304, 305, 313, 319, 320]}, "(0, ζ, 0)": {"ζ = 0": [0, 0, 0, 61, 62, 62, 100, 104, 128, 129, 129, 170, 172, 178, 189, 204, 206, 207, 214, 226, 232, 234, 236, 238, 252, 265, 279, 291, 298, 300, 300, 303, 312, 315, 325, 329], "ζ = 1/2*": [36, 54, 66, 66, 70, 80, 85, 98, 125, 128, 142, 179, 191, 192, 201, 201, 203, 205, 214, 230, 237, 238, 253, 261, 262, 269, 280, 286, 288, 295, 298, 300, 305, 313, 324, 336], "ζ = 1": [38, 52, 75, 81, 83, 85, 88, 91, 115, 121, 153, 167, 181, 187, 190, 203, 210, 218, 224, 226, 243, 250, 258, 265, 277, 278, 281, 283, 289, 293, 297, 304, 305, 313, 319, 320]}, "(0, 0, ζ)": {"ζ = 0": [0, 0, 0, 61, 62, 62, 100, 104, 128, 129, 129, 170, 172, 178, 189, 204, 206, 207, 214, 226, 232, 234, 236, 238, 252, 265, 279, 291, 298, 300, 300, 303, 312, 315, 325, 329], "ζ = 1/2*": [34, 38, 58, 66, 68, 70, 97, 99, 124, 126, 140, 172, 180, 184, 196, 202, 207, 207, 226, 227, 232, 239, 246, 257, 259, 275, 279, 289, 293, 293, 299, 302, 313, 314, 325, 325], "ζ = 1": [38, 52, 75, 81, 83, 85, 88, 91, 115, 121, 153, 167, 181, 187, 190, 203, 210, 218, 224, 226, 243, 250, 258, 265, 277, 278, 281, 283, 289, 293, 297, 304, 305, 313, 319, 320]}}, "density_of_states": {"bin_width_cm-1": 20, "percent_of_modes": [0, 2, 4, 8, 8, 1, 5, 2, 5, 7, 9, 7, 6, 9, 14, 9, 3, 0]}, "mean_frequency_cm-1": 203, "mean_frequency_by_element_cm-1": {"In": 117, "Sb": 147, "S": 239}, "debye_temperature_of_the_mean_frequency_K": 390, "widest_gap_cm-1": 11, "branch_groups": [{"branches": 8, "range_cm-1": [0, 104], "kinetic_energy_percent": {"In": 42, "Sb": 35, "S": 23}}, {"branches": 28, "range_cm-1": [115, 346], "kinetic_energy_percent": {"S": 79, "Sb": 11}}], "zero_point_energy_meV_per_atom": 37.8, "vibrational_free_energy_meV_per_atom": {"50 K": 37, "100 K": 34, "200 K": 18, "298 K": -8, "600 K": -131, "1000 K": -352}, "vibrational_entropy_J_per_K_mol_atoms": {"50 K": 3.2, "100 K": 9.5, "200 K": 21.3, "298 K": 30.0, "600 K": 46.6, "1000 K": 59.2}, "isochoric_heat_capacity_J_per_K_mol_atoms": {"50 K": 5.6, "100 K": 13.1, "200 K": 20.5, "298 K": 22.7, "600 K": 24.4, "1000 K": 24.7}, "isochoric_specific_heat_at_298_K_J_per_g_K": 0.374, "mean_on_site_force_constant_N_per_m": {"In": 125, "Sb": 210, "S": 117}, "rms_displacement_along_one_axis_at_298_K_Å": {"In": 0.107, "Sb": 0.093, "S": 0.101}, "rms_displacement_along_one_axis_at_0_K_Å": {"In": 0.041, "Sb": 0.037, "S": 0.052}, "rms_displacement_by_axis_at_298_K_Å": {"In": {"a": 0.112, "b": 0.101, "c": 0.107}, "Sb": {"a": 0.084, "b": 0.102, "c": 0.094}, "S": {"a": 0.099, "b": 0.102, "c": 0.101}}}, "ground_state": {"method": "r²SCAN", "program": "dft", "energy_above_hull_meV_per_atom": 73, "magnetic_order": "none"}, "notes_on_the_results": {"notes": ["For the interpolation, each force constant is shared among its pair's periodic images, with weights that fall as the seventh power of their distance, and the shares are then adjusted to meet Born and Huang's conditions of rotational invariance and zero stress. That leaves the modes at the superlattice's own wavevectors as they were calculated.", "With so small a gap the electrons are smeared by 0.15 eV, as a metal's are, which can put some of them across it.", "The band gap in r²SCAN is too small for Born charges, so the LO–TO splitting is left out near Γ, and the top of each band of modes may be too low. So may the highest frequency, and any gap between the bands may be too wide or not be real.", "The zone's boundary is listed only where a wave doubles the cell. The softest mode there has 40% of its kinetic energy on Sb, 31% on S and 29% on In, and moves the atoms mostly along a. In moves furthest.", "The dispersion's lines are in the reciprocal axes of the conventional cell, and run from Γ up to the wave that doubles the primitive cell. A point with * is interpolated, which is least sure for the lowest branches, and can make a real mode imaginary, or an imaginary one real. Without the LO–TO splitting, its longitudinal modes may be too low at ζ = 0, and any interpolated point is less sure.", "The remaining notes are on the crystal's structure and ground state.", "In r²SCAN, a gap as narrow as this crystal's is often half the real one, or less."]}, "run_times": {"this_property": ["r²SCAN single point (12 atoms, 6×6×6 k-mesh): 27 s on 4 vCPUs (AMD EPYC).", "r²SCAN single point, 55 runs: from 14 s (12 atoms, 6×6×6 k-mesh) to 42 s (24 atoms, 108 k-points) on 16 vCPUs (AMD EPYC), summing to 26 min.", "phonopy, phonon spectrum and thermal properties from given force constants (12 atoms): 2 s on 4 vCPUs (Intel Xeon).", "phonopy, phonon spectrum and thermal properties from given force constants (12 atoms): 2 s on 1 vCPU (Intel Xeon).", "phonopy, phonon density of states from given force constants (12 atoms): 1 s on 1 vCPU (Intel Xeon).", "phonopy, phonon dispersion from given force constants (12 atoms): 1 s on 1 vCPU (Intel Xeon).", "Together these used 7.1 vCPU-hours."]}}